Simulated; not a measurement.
{"formula": "BaSrFe4O8", "space_group": "P-31m", "property": "magnetic ground state among collinear orders", "method": {"name": "r²SCAN+U (U = 2.5 eV on Fe)", "program": "dft", "known_error": "On oxides and halides with a U in our tests, it told rightly whether a magnet has a net moment or is an antiferromagnet in 158 of 184, missed measured ordered moments by 0.3 μB on average, and gave an order to 10 of 11 that really have none."}, "notes": ["The moments are spins alone, and a site's is that within a sphere whose radius is about 0.4 of its atom's shortest bond.", "In our tests on oxides, the gap in r²SCAN with a U missed measured ones by 0.5 eV on average, and was about as often too wide as too narrow."], "caution": "Some of these results are doubtful; see the notes after them.", "values": {"magnetic_order": "antiferromagnetic", "kind_of_order_is_decided_in_this_method": true, "net_moment_μB_per_formula_unit": 0.0, "site_moments_μB": {"Fe": [3.65, -3.65]}, "list_of_orders": [{"order": "the ground state's order (spins opposed in all of the Fe–Fe pairs at 3.17 Å, all at 3.73 Å and all at 4.39 Å)", "energy_meV_per_magnetic_atom": -308}, {"order": "spins opposed in all of the Fe–Fe pairs at 3.17 Å, all at 3.73 Å and none at 4.39 Å", "energy_meV_per_magnetic_atom": -307}, {"order": "spins opposed in 2/3 of the Fe–Fe pairs at 3.17 Å, all at 3.73 Å and all at 4.39 Å", "energy_meV_per_magnetic_atom": -243}, {"order": "spins opposed in 2/3 of the Fe–Fe pairs at 3.17 Å, all at 3.73 Å and none at 4.39 Å", "energy_meV_per_magnetic_atom": -243}, {"order": "parallel spins", "energy_meV_per_magnetic_atom": 0}]}, "structure": {"cell": {"a": 5.457, "c": 8.085}, "sites": [["Ba", "1a", 0, 0, 0], ["Sr", "1b", 0, 0, 0.5], ["Fe", "4h", "1/3", "2/3", 0.2283], ["O", "2c", "1/3", "2/3", 0], ["O", "6k", 0.3389, 0, 0.2901]], "relaxed_in": "r²SCAN+U (U = 2.5 eV on Fe)", "starting_structure": "a measured one from the Crystallography Open Database"}, "ground_state": {"method": "r²SCAN+U", "program": "dft", "energy_above_hull_meV_per_atom": 0}, "notes_on_the_results": {"notes": ["By their coarse meshes of k-points, the list's energies can be several meV off.", "Learned potentials relaxed some other structures of this formula and put them higher, and DFT didn't calculate them, so one may still be lower.", "Spins are opposed in all of the Fe–Fe pairs at 3.15 Å and in all at 3.69 Å. The pairs that O bridges at over 140° are Fe–O–Fe at 3.69 Å (180°), all opposed.", "This is the lowest state found from 18 collinear starts. The list's distances and energies, per Fe, are from rougher runs with fewer k-points, on the structure relaxed from parallel spins. With the two compared states relaxed and with the full k-points, this state lies 322 meV per Fe below parallel spins. The list leaves out further states, from −193 up."]}}